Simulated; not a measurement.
{"formula": "Cd(OH)2", "space_group": "Cm", "property": "band gap", "method": {"name": "HSE06, without phonons or spin–orbit coupling, but for the values that name the coupling", "program": "dft", "known_error": "In our tests on 31 oxides and halides of Zn, Cd, Ga, In, Ge, Sn or Sb, HSE06's gap was nearly always narrower than the measured one, by 0.55 eV on average."}, "notes": ["Coordinates of k are in the reciprocal axes of the conventional cell."], "caution": "The crystal's structure or ground state is in some doubt; see the notes after the results.", "values": {"band_gap_eV": 3.43, "gap_type": "indirect", "valence_top_at": "zone-boundary point k = (0, 1, 0)", "conduction_bottom_at": "Γ", "least_direct_gap_eV": 3.54, "least_direct_gap_at": "Γ", "band_gap_with_spin_orbit_eV": 3.41}, "measured": ["Measured on Cd(OH)2 (P-3m1): band gap 4.45 eV (nanostructure, 40 nm, optical absorption)."], "structure": {"cell": {"a": 6.721, "b": 10.226, "c": 3.428, "beta": 122.06}, "sites": [["Cd", "4b", 0, 0.1529, 0], ["O", "2a", 0.1119, 0, 0.6022], ["O", "2a", 0.688, 0, 0.6288], ["O", "4b", 0.3821, 0.2194, 0.3792], ["H", "2a", 0.2813, 0, 0.7776], ["H", "2a", 0.6747, 0, 0.3335], ["H", "4b", 0.4813, 0.141, 0.4766]], "relaxed_in": "r²SCAN", "starting_structure": "a calculated one from the Materials Project"}, "ground_state": {"method": "r²SCAN", "program": "dft", "energy_above_hull_meV_per_atom": 0, "band_gap_eV": 2.31, "magnetic_order": "none"}, "notes_on_the_results": {"notes": ["The gap with spin–orbit coupling is HSE06's, less the 0.02 eV that the coupling takes from the gap in r²SCAN on this structure.", "The remaining notes are on the crystal's structure and ground state.", "The crystal's relaxation moved far from the starting structure."]}, "run_times": {"this_property": ["HSE06 single point with band energies (10 atoms, 105 k-points, bands at 6 k-points): 26 s on 16 vCPUs (AMD EPYC).", "r²SCAN+SOC single point with band energies (10 atoms, 96 k-points, with a search for the band edges over many further k-points): 15 s on 16 vCPUs (AMD EPYC).", "Together these used 11 vCPU-minutes.", "Of these, the runs added for a study of the band edges with spin–orbit coupling (methods run: r²SCAN+SOC) used 4.0 vCPU-minutes.", "A calculation may also rest on runs that weren't added for it."]}}